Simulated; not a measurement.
{"formula": "Hf3Co2RhGa3", "space_group": "P-62m", "property": "magnetic ordering temperature, exchange couplings and magnons", "method": {"name": "r²SCAN linear response, with a classical Monte Carlo", "program": "The DFT code and UppASD 6.0.2"}, "notes": ["The spins are turned slightly, with all the electrons free to relax, and the energy is mapped on E = −Σ J e·e over pairs of unit vectors, so a positive J favours parallel spins.", "The Curie–Weiss temperature is much rougher than an ordering temperature, and can have the wrong sign where couplings compete.", "A coupling's neighbours are the number of such pairs that an atom of its first site has, on average.", "The values leave out spin–orbit coupling.", "The remaining notes are on the crystal's structure and ground state.", "r²SCAN puts the magnetic metals Cr, Fe and Co too low in energy beside many of their compounds, so one that has been made can seem unstable, most of all where that element is among its competing phases.", "r²SCAN can give a metal moments that are too large, or that the real one lacks, and can choose the wrong order."], "caution": "Some of these results are doubtful; see the notes after them.", "values": {"neel_temperature_K": 328, "mean_field_temperature_K": 457, "curie_weiss_temperature_K": 164, "model_keeps_the_order": true, "magnon_bandwidth_meV": 511, "fastest_magnon_speed_km_per_s": 130, "slowest_magnon_speed_km_per_s": 67, "mean_spins_with_what_they_induce_μB": {"Co": 0.61}, "chief_couplings": [{"pair": "Co–Co", "distance_Å": 3.28, "neighbours": 2, "spins": "parallel", "J_meV": 26.1}, {"pair": "Co–Co", "distance_Å": 4.06, "neighbours": 3, "spins": "opposed", "J_meV": -9.9}, {"pair": "Co–Co", "distance_Å": 5.22, "neighbours": 6, "spins": "opposed", "J_meV": -1.7}, {"pair": "Co–Co", "distance_Å": 6.55, "neighbours": 2, "spins": "parallel", "J_meV": 9.9}, {"pair": "Co–Co", "distance_Å": 7.04, "neighbours": 6, "spins": "parallel", "J_meV": 0.38}, {"pair": "Co–Co", "distance_Å": 8.76, "neighbours": 6, "spins": "opposed", "J_meV": 0.46}, {"pair": "Co–Co", "distance_Å": 9.83, "neighbours": 2, "spins": "parallel", "J_meV": 1.6}]}, "structure": {"cell": {"a": 7.038, "c": 3.276}, "sites": [["Hf", "3f", 0.3992, 0, 0], ["Co", "2d", "1/3", "2/3", 0.5], ["Rh", "1a", 0, 0, 0], ["Ga", "3g", 0.722, 0, 0.5]], "relaxed_in": "r²SCAN", "starting_structure": "a calculated one from the Open Quantum Materials Database"}, "ground_state": {"method": "r²SCAN", "program": "dft", "energy_above_hull_meV_per_atom": 5, "magnetic_order": "antiferromagnetic"}, "notes_on_the_results": {"notes": ["In this calculation it is a metal.", "All of one atom's couplings add up to: Co +118 meV. In such a sum each counts as positive where it favours this order. The model fades them out between 12 and 24 Å, and each sum is of the faded ones, though the chief couplings are given whole. In the model, parallel spins lie 38 meV per spin above this order, with the structure held.", "In the model this order is stable against every small turn, so no spiral, canting or other order lies lower.", "Moments this small change their size as they turn, which the model leaves out, so the temperatures may be wrong by a factor of two or more.", "The magnons are from linear spin-wave theory without anisotropy. The higher magnons would be broadened by the electrons' spin flips. The model holds these small moments at a fixed size, so its magnons may be far off.", "The response is on a k-mesh of 735 points, with a smearing of 0.1 eV.", "A metal's distant couplings converge slowly. In our test on 142 metals of up to 16 atoms, by the force theorem, a k-mesh 1.5 times as fine, with the couplings faded out by 36 Å, changed the mean-field temperature by a median 1%. It changed those stiffnesses and magnon speeds that we would give as values by a median 3%, and one in ten by over 14%, and it reversed the order's stability against small turns in 9 of the metals."]}, "run_times": {"this_property": ["r²SCAN single point (9 atoms, 128 k-points, spin-polarised, light settings): 14 s on 4 vCPUs (AMD EPYC).", "r²SCAN single point with exchange couplings (9 atoms, 735 k-points, spin-polarised): 11 min on 8 vCPUs (Intel Xeon).", "UppASD, classical Heisenberg Monte Carlo temperature scan with the model's ground state and spin waves (2 spins and 806 couplings per cell, supercells of some thousands of spins): 6.2 min on 2 vCPUs (AMD EPYC).", "Together these used 1.7 vCPU-hours."]}}